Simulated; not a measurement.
{"material": "amorphous Si₅₉Al₄₁ oxynitride with 59% N", "nominal_atomic_percent": {"Al": 17.18, "N": 34.27, "O": 23.82, "Si": 24.73}, "how_its_cells_were_made": "The learned potential PET-MAD-S 1.6 cooled 6 melts of about 105 atoms (starting temperature 3800 to 4100 K) at 83 to 90 K/ps, with its pressure corrected to DFT's, to 45% of their starting temperature, and then to 300 K in a few ps. VASP, in r²SCAN+rVV10 without spin, then relaxed each glass's atoms and volume at 0 K. Springs kept the hot anions from pairing. So fast a quench leaves more disorder than a real glass has, and the composition may really crystallise or unmix.", "cell": "Number 1 of 6. One cell's values scatter about the glass's.", "atoms_in_the_cell": {"Al": 18, "N": 36, "O": 25, "Si": 26}, "structure": {"method": "A learned potential's quench, last relaxed in r²SCAN+rVV10 by our DFT code.", "cubic_cell_side_angstrom": 10.55, "positions_angstrom": {"Al": [[5.0, 10.48, 9.23], [8.78, 9.56, 5.91], [10.27, 9.28, 8.19], [4.32, 10.44, 1.55], [3.71, 7.91, 1.08], [0.97, 7.78, 1.5], [4.25, 5.17, 0.27], [2.09, 3.91, 9.25], [1.96, 10.09, 10.34], [7.83, 7.05, 7.98], [8.36, 1.28, 7.0], [2.59, 8.39, 3.56], [8.05, 8.94, 2.44], [6.74, 6.51, 1.91], [2.05, 1.23, 8.39], [8.14, 4.6, 4.08], [3.34, 2.49, 1.41], [2.07, 6.93, 9.36]], "N": [[2.47, 0.51, 1.36], [9.52, 3.37, 3.89], [2.59, 8.15, 5.4], [4.88, 0.77, 5.84], [2.23, 4.96, 7.67], [9.98, 4.17, 6.73], [5.2, 6.68, 0.93], [3.47, 2.27, 7.74], [1.24, 3.45, 5.43], [3.75, 3.42, 10.17], [3.73, 6.19, 9.39], [5.93, 1.66, 9.24], [10.32, 1.18, 2.15], [8.78, 2.47, 8.46], [4.51, 6.71, 4.0], [7.47, 0.08, 2.22], [6.94, 7.66, 3.35], [0.54, 0.06, 9.16], [2.42, 6.93, 2.35], [7.51, 7.73, 0.75], [9.95, 1.33, 5.9], [5.04, 9.26, 0.11], [9.83, 3.92, 1.19], [1.72, 2.99, 2.62], [8.75, 1.19, 10.43], [2.1, 8.29, 0.1], [5.2, 4.25, 7.8], [0.17, 9.26, 6.21], [10.13, 6.77, 0.82], [4.21, 9.03, 2.73], [5.34, 8.59, 5.36], [7.1, 2.62, 6.48], [4.96, 1.56, 1.77], [7.25, 0.08, 5.77], [9.53, 9.3, 1.16], [0.95, 2.54, 9.25]], "O": [[9.59, 5.08, 9.32], [3.48, 2.45, 4.76], [1.41, 5.28, 10.28], [9.15, 7.95, 9.02], [8.9, 8.84, 4.2], [1.24, 7.87, 8.02], [3.22, 0.17, 9.27], [7.67, 2.49, 1.92], [5.54, 9.6, 7.85], [8.07, 7.75, 6.29], [6.44, 7.33, 8.93], [0.69, 6.37, 5.96], [3.92, 4.62, 1.96], [2.82, 4.94, 4.29], [7.72, 5.14, 7.69], [1.17, 9.15, 2.72], [8.8, 10.18, 7.66], [8.95, 6.12, 4.26], [7.37, 3.73, 10.33], [4.4, 6.51, 6.8], [2.07, 0.71, 6.56], [7.49, 4.96, 2.28], [6.41, 2.13, 3.94], [6.78, 4.89, 5.24], [1.43, 0.48, 4.19]], "Si": [[8.12, 3.83, 1.23], [0.73, 0.29, 5.65], [3.43, 5.76, 3.06], [6.5, 1.48, 2.44], [10.14, 1.55, 9.41], [1.21, 0.31, 2.56], [6.36, 1.53, 5.41], [10.39, 5.22, 0.2], [9.09, 7.96, 0.19], [4.12, 7.39, 5.54], [3.91, 5.45, 7.89], [6.01, 7.85, 10.4], [1.03, 4.82, 6.46], [5.73, 9.92, 6.31], [10.52, 2.9, 2.5], [6.56, 4.22, 6.71], [3.5, 1.64, 6.17], [9.07, 4.16, 8.1], [10.17, 2.98, 5.43], [7.51, 2.16, 9.68], [1.22, 7.86, 6.33], [8.98, 0.39, 1.37], [2.31, 3.41, 4.16], [4.7, 2.84, 8.77], [8.15, 7.42, 4.63], [5.34, 8.18, 3.7]]}}, "density": {"method": "The volume that VASP's r²SCAN+rVV10 gave after the learned potential's quench.", "known_error": "It was 4% from the measured density (root mean square) in 45 oxide glasses and dense films.", "g_per_cm3": 3.0}, "thermal_conductivity": {"method": "Calculated by the harmonic theory of Allen and Feldman, in r²SCAN+rVV10 without spin, by our plane-wave PAW DFT code. That relaxed the cell's atoms again at its volume, to 0.003 eV/Å, and found its force constants by perturbation theory, at 500 eV and Γ. They were interpolated to 4×4×4 wavevectors, with the long-ranged forces of the Born charges. A mode's diffusivity sums its couplings to the others by the heat flux, and we gave that sum's delta function a Gaussian's standard deviation of 1.6 meV, which is four spacings of the lower half of the modes. The modes have Bose–Einstein statistics, and the structure is frozen at every temperature. Anharmonicity, the long free paths of sound waves, any electrons' heat and a film's interfaces are left out.", "known_error": "It usually reads low, and it failed its check on films. For about 55 bulk oxide glasses at room temperature, it gave a median 0.8 of the measured value, and 0.65 to 1.1 for eight in ten. About a quarter of those were measured as diffusivities, which we multiplied by our own heat capacities. For 19 oxide and nitride films the median was 0.8 too, but that range was 0.5 to 1.6, and it predicted the changes between one laboratory's films no better than assuming none. In–Zn and In–Ga–Zn oxides read 0.45 to 0.75, and no oxide of Hf or Zr could be checked. Other temperatures are nearly unchecked, and the cold values can be much lower still, as Si₃N₄'s was at 100 K.", "cautions": ["Some of these results are doubtful; see the notes after them."], "at_300_k_w_per_m_k": 1.36, "along_x_y_and_z_at_300_k_w_per_m_k": [1.34, 1.38, 1.38], "by_temperature_w_per_m_k": {"100 K": 0.512, "150 K": 0.819, "200 K": 1.06, "250 K": 1.23, "300 K": 1.36, "400 K": 1.54, "500 K": 1.64, "600 K": 1.71}, "notes_on_the_results": {"cautions": ["In this cell, halving or doubling the Gaussian changes the value at 100 K by 12%."]}}, "dielectric_response": {"method": "Perturbation theory in r²SCAN+rVV10 by our DFT code, on a shifted 2×2×2 mesh, with the ions' part from the harmonic modes at Γ. One soft mode can dominate that part in a cell.", "known_error": "These weren't themselves checked against measurements. In 356 oxide cells both constants were a median 2% above those of a method in VASP, whose static constant erred by about 25% against measured oxides. That one was 1.6 to 1.8 times too high for five of nine films with much La or Zr, and only 0.4 to 0.6 of the four highest measured constants, those of Nb₂O₅, SrTa₂O₆, LaLuO₃ and a bismuth borate.", "electronic_dielectric_constant": 3.51, "static_dielectric_constant": 8.59, "mean_born_charges_e": {"Al": 2.77, "N": -2.34, "O": -1.98, "Si": 3.23}}, "run_times": ["r²SCAN+rVV10 relaxation, perturbation theory with a field and Allen–Feldman sums in our DFT code (105 atoms): 373 s on 16 vCPUs (AMD EPYC)."]}